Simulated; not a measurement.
{"formula": "FeVF6", "space_group": "R-3", "property": "electric field gradients and quadrupole couplings", "method": {"name": "r²SCAN+U (U = 2.5 eV on Fe and 1 eV on V)", "program": "dft", "known_error": "In our tests on 74 crystals, none a known magnet or with a U, 83 quadrupole couplings lay typically 10% from the measured ones, but small ones can be far off, and in four salts with nearly degenerate d orbitals Fe's Mössbauer splittings were mostly 1.6 to 3 times too large."}, "notes": ["The gradients are for atoms at rest. Vzz is the tensor's principal value of largest size. A coupling is the size of eQVzz/h, for the isotope's tabulated quadrupole moment Q (Stone, IAEA, INDC(NDS)-0833, 2021).", "The gradients are those of the magnetic state, whose order, uneven filling of the orbitals or slight distortion can give a site a gradient or an asymmetry that the structure's symmetry forbids. Where it makes a site's atoms differ, the largest is given. An NQR line leaves out the hyperfine field of that order, which would split it.", "The remaining notes are on the crystal's structure and ground state.", "In our tests on five chlorides and bromides, the gap in r²SCAN with a U was up to 1.5 eV too narrow. We have tested no fluoride, whose gap may be several eV too narrow.", "r²SCAN+U can choose the wrong magnetic order, or give one to a crystal that really has none.", "With a U, an order of the d orbitals can distort a crystal far more than it really does."], "caution": "The crystal's structure or ground state is in some doubt; see the notes after the results.", "values": {"sites": {"Fe": {"Vzz_1e21_V_per_m2": -0.71, "asymmetry": 0.01}, "V": {"Vzz_1e21_V_per_m2": 7.95, "asymmetry": 0.0, "Vzz_axis": "along c", "isotope": "51V", "quadrupole_coupling_size_MHz": 9.99, "highest_NQR_line_MHz": 2.14}, "F": {"Vzz_1e21_V_per_m2": 10.2, "asymmetry": 0.1}}}, "structure": {"cell": {"a": 5.074, "c": 13.466}, "sites": [["Fe", "3a", 0, 0, 0], ["V", "3b", 0, 0, 0.5], ["F", "18f", 0.0014, 0.3843, 0.25]], "relaxed_in": "r²SCAN+U (U = 2.5 eV on Fe and 1 eV on V)", "starting_structure": "a calculated one from the Open Quantum Materials Database"}, "ground_state": {"method": "r²SCAN+U", "program": "dft", "energy_above_hull_meV_per_atom": 1, "magnetic_order": "ferrimagnetic"}, "notes_on_the_results": {"notes": ["By Löwdin's projections, V's d orbitals hold 3.02 electrons, and dxy + dx²−y² − (dxz + dyz)/2 − dz² is +0.53, with z along the axis of Vzz. These counts move charge from anions to cations, so they compare only between sites with like neighbours, and to about 0.03 electron. A positive imbalance makes Vzz more positive, but uneven p orbitals, which aren't counted, often outweigh it.", "The remaining notes are on the crystal's structure and ground state.", "The crystal's relaxation began in space group Fm-3m with 8 atoms in the primitive cell, and didn't keep that symmetry.", "The electrons with a U may settle in several states, and this is the lowest that a search found in this cell."]}, "run_times": {"this_property": ["r²SCAN+U single point with electric field gradients (32 atoms, 96 k-points, spin-polarised): 1.8 min on 16 vCPUs (AMD EPYC).", "r²SCAN+U single point (32 atoms, 96 k-points, spin-polarised): 2.1 min on 16 vCPUs (AMD EPYC).", "Together these used 63 vCPU-minutes."]}}